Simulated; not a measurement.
{"formula": "C16H15NO8", "space_group": "P-1", "property": "band gap", "method": {"name": "HSE06, without phonons or spin–orbit coupling, but for the values that name the coupling", "program": "dft", "known_error": ""}, "notes": ["Coordinates of k are in the reciprocal axes of the conventional cell."], "structure": {"cell": {"a": 4.933, "b": 11.026, "c": 13.124, "alpha": 88.75, "beta": 83.2, "gamma": 80.17}, "sites": [["C", "2i", 0.0218, 0.3128, 0.4564], ["C", "2i", 0.063, 0.3482, 0.6332], ["C", "2i", 0.0819, 0.6263, 0.4516], ["C", "2i", 0.1159, 0.6656, 0.6385], ["C", "2i", 0.177, 0.2442, 0.0093], ["C", "2i", 0.1898, 0.7577, 0.1837], ["C", "2i", 0.2175, 0.6332, 0.2075], ["C", "2i", 0.2641, 0.2269, 0.4508], ["C", "2i", 0.3057, 0.2629, 0.6288], ["C", "2i", 0.3467, 0.932, 0.8082], ["C", "2i", 0.3372, 0.89, 0.4762], ["C", "2i", 0.3707, 0.4096, 0.9116], ["C", "2i", 0.3843, 0.799, 0.1123], ["C", "2i", 0.3931, 0.2844, 0.9345], ["C", "2i", 0.4048, 0.2014, 0.5364], ["C", "2i", 0.4347, 0.5478, 0.1588], ["H", "2i", 0.0371, 0.863, 0.7642], ["H", "2i", 0.0206, 0.823, 0.2213], ["H", "2i", 0.037, 0.9755, 0.4108], ["H", "2i", 0.0813, 0.1038, 0.0848], ["H", "2i", 0.1979, 0.4746, 0.9475], ["H", "2i", 0.2711, 0.5592, 0.4457], ["H", "2i", 0.2846, 0.389, 0.1963], ["H", "2i", 0.3439, 0.1799, 0.3793], ["H", "2i", 0.371, 0.9749, 0.8795], ["H", "2i", 0.361, 0.8956, 0.0928], ["H", "2i", 0.3839, 0.6305, 0.8576], ["H", "2i", 0.4287, 0.9837, 0.743], ["H", "2i", 0.416, 0.2452, 0.6958], ["H", "2i", 0.427, 0.5846, 0.7027], ["H", "2i", 0.4629, 0.838, 0.8059], ["O", "2i", 0.0122, 0.7184, 0.719], ["O", "2i", 0.0104, 0.6837, 0.944], ["O", "2i", 0.0353, 0.5845, 0.2783], ["O", "2i", 0.0569, 0.9322, 0.8064], ["O", "2i", 0.2062, 0.1231, 0.0217], ["O", "2i", 0.217, 0.9164, 0.393], ["O", "2i", 0.2461, 0.936, 0.5611], ["O", "2i", 0.35, 0.5882, 0.6306], ["N", "2i", 0.4653, 0.4231, 0.1895]], "relaxed_in": "r²SCAN+rVV10", "starting_structure": "a measured one from the Crystallography Open Database"}, "values": {"band_gap_eV": 3.14, "gap_type": "indirect", "valence_top_at": "zone-boundary point k = (0.5, 0, 0.5)", "conduction_bottom_at": "zone-boundary point k = (0, 0, 0.5)", "least_direct_gap_eV": 3.25, "least_direct_gap_at": "zone-boundary point k = (0, 0, 0.5)", "band_gap_with_spin_orbit_eV": 3.15}, "ground_state": {"method": "r²SCAN+rVV10", "program": "dft", "energy_above_hull_meV_per_atom": 192, "band_gap_eV": 2.31, "magnetic_order": "none"}, "notes_on_the_results": {"notes": ["The gap with spin–orbit coupling is HSE06's, plus the 0.01 eV that the coupling adds to the gap in r²SCAN on this structure."]}, "run_times": {"this_property": ["HSE06 single point with band energies (80 atoms, 12 k-points, bands at 5 k-points): 30 s on 32 vCPUs (AMD EPYC).", "r²SCAN single point, 2 runs (80 atoms): 13 s (16 k-points) and 60 s (64 k-points) on 16 vCPUs (Intel Xeon).", "r²SCAN single point with band energies, 3 runs (80 atoms, 16 k-points): from 16 s (bands at 15 k-points) to 51 s (bands at 73 k-points) on 16 vCPUs (Intel Xeon), summing to 1.9 min.", "r²SCAN+SOC single point with band energies (80 atoms, 16 k-points, with a search for the band edges over many further k-points): 42 s on 16 vCPUs (Intel Xeon).", "Together these used 77 vCPU-minutes.", "Of these, the runs added for a study of the band edges with spin–orbit coupling (methods run: r²SCAN, r²SCAN+SOC) used 61 vCPU-minutes.", "A calculation may also rest on runs that weren't added for it."]}}